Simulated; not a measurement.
{"formula": "Nb2Mn3Ir", "space_group": "P6_3/mmc", "property": "orbital make-up of the electronic states", "method": {"name": "r²SCAN, with Löwdin's projections of the states", "program": "our DFT code", "known_error": "In our tests on 61 crystals, our DFT code and VASP agreed within 0.05 eV on a centre and 1 point on a share nine times in ten, but another choice of orbitals often changes a share by 10 to 60% of itself, and typically moves a centre by 0.1 eV, or by 0.3 for an early metal's d and 0.7 for a metal's p."}, "notes": ["Our DFT code projects the states on free atoms' orbitals, made orthogonal by Löwdin's method, and our own script averages over energy, so counts and shares are approximate.", "A shell's centre is the mean energy of the middle 80% of its filled states, over all its element's atoms, and its marks are the means around their 10% and 90% points. Its count includes its share of the bonds, so a formally empty shell has one too.", "Energies are from the Fermi level, and states are counted down to −12 eV, or −17 for Nb 4d. A shell may have gaps between its marks, so its centre is a mean and needn't be a level. Weight in a distant band can pull a mark far out, and the centre too.", "Densities of states are of both spins, and are converged to about 5%, except beside narrow peaks and in dips. Those at the Fermi level are averaged over about 0.1 eV, so beside a steep edge they take in its tail.", "The rest of the states lies in shells that aren't named, such as most elements' outer s, or in no orbital, as between the atoms. Most metals' empty p shells aren't projected on, so their neighbours' counts and shares take in part of that weight.", "These states are calculated without spin–orbit coupling, which would split Ir 5d.", "The remaining notes are on the crystal's structure and ground state.", "r²SCAN can give a metal moments that are too large, or that the real one lacks, and can choose the wrong order.", "r²SCAN's large moments on Mn made several metals' volumes over 5% too large in our tests."], "caution": "The crystal's structure or ground state is in some doubt; see the notes after the results.", "values": {"filled_shells": {"Nb 4d": {"electrons_per_atom": 4.3, "centre_eV": -2.14, "lower_mark_eV": -4.8, "upper_mark_eV": -0.4}, "Mn 3d": {"electrons_per_atom": 5.7, "centre_eV": -2.89, "lower_mark_eV": -4.7, "upper_mark_eV": -0.9}, "Ir 5d": {"electrons_per_atom": 7.9, "centre_eV": -3.74, "lower_mark_eV": -5.2, "upper_mark_eV": -1.5}}, "states_at_the_fermi_level_per_eV_per_atom": 0.64, "mean_states_per_eV_per_atom_in_ranges_from_the_fermi_level": {"−1.5 to 0 eV": 0.95, "−0.3 to 0 eV": 0.73, "0 to 0.3 eV": 0.73, "0 to 1.5 eV": 0.97}, "shares_at_the_fermi_level_percent": {"Nb 4d": 47, "Mn 3d": 32, "Ir 5d": 9, "the rest": 12}, "states_at_the_fermi_level_per_eV_per_atom_of_its_element": {"Nb 4d": 0.9, "Mn 3d": 0.41, "Ir 5d": 0.33}}, "structure": {"cell": {"a": 4.997, "c": 8.251}, "sites": [["Nb", "4f", "1/3", "2/3", 0.0648], ["Mn", "6h", 0.8286, 0.6572, 0.25], ["Ir", "2a", 0, 0, 0]], "relaxed_in": "r²SCAN", "starting_structure": "a calculated one, made by putting other elements into a structure from the Materials Project or the Crystallography Open Database and relaxing it with the learned potential PET-OMat"}, "ground_state": {"method": "r²SCAN", "program": "our DFT code", "energy_above_hull_meV_per_atom": 5, "magnetic_order": "antiferromagnetic"}, "notes_on_the_results": {"notes": ["Within 1.5 eV of the Fermi level the density of states, per eV and atom and averaged over about 0.1 eV, is highest (1.30) at the upper end of that range. Within 1.5 eV of the Fermi level it is lowest (0.62) at −0.05 eV.", "The remaining notes are on the crystal's structure and ground state.", "In its magnetic order, a distortion strains the crystal by up to 1.4% and shifts atoms by up to 0.09 Å, which is averaged out in the structure that is given."]}, "run_times": {"this_property": ["Our DFT code, r²SCAN single point with density of states (24 atoms, 140 k-points, 832-point k-mesh for the density of states, spin-polarised): 3.2 min on 16 vCPUs (AMD EPYC)."]}}